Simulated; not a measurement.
{"formula": "Gd3WO6Cl3", "space_group": "P6_3/m", "property": "Bader charges", "method": {"name": "r²SCAN, with Bader's analysis of the density", "program": "our DFT code", "known_error": "In our tests on over 100 crystals, our DFT code's and VASP's mean charges of an element differed by 0.01 e in the median, and by about 0.3 e at most, in perchlorates, where our DFT code's match a calculation with all the electrons."}, "notes": ["A Bader charge is not an oxidation state: in a salt it's usually smaller, and in an alloy it also counts how the atoms share the space.", "Our own script averages the atoms' charges, and gives any maximum of the density on a bond between two like atoms of a non-metal or metalloid to those atoms.", "The values leave out spin–orbit coupling.", "The remaining notes are on the crystal's structure and ground state.", "In a wide-gap oxide of Ti, V, Nb, Ta, Mo or W, the gap in r²SCAN is typically 0 to 15% below the measured edge of absorption, by our tests.", "r²SCAN can choose the wrong magnetic order, or give one to a crystal that really has none."], "caution": "The crystal's structure or ground state is in some doubt; see the notes after the results.", "structure": {"cell": {"a": 9.151, "c": 5.276}, "sites": [["Gd", "6h", 0.4058, 0.0892, 0.25], ["W", "2c", "1/3", "2/3", 0.25], ["O", "12i", 0.1585, 0.5239, 0.0161], ["Cl", "6h", 0.0487, 0.8072, 0.25]], "relaxed_in": "r²SCAN", "starting_structure": "a calculated one from the Materials Project"}, "values": {"mean_charges_e": {"Gd": 2.21, "W": 3.08, "O": -1.25, "Cl": -0.74}, "mean_basin_volumes_Å3": {"Gd": 14.3, "W": 8.8, "O": 11.5, "Cl": 23.4}}, "ground_state": {"method": "r²SCAN", "program": "our DFT code", "energy_above_hull_meV_per_atom": 0, "magnetic_order": "ferromagnetic", "kind_of_order_is_decided_in_this_method": false}, "notes_on_the_results": {"notes": ["The remaining notes are on the crystal's structure and ground state.", "The magnetic order is undecided, since the lowest states are too close to rank with confidence."]}, "run_times": {"this_property": ["Our DFT code, r²SCAN single point with Bader charges (26 atoms, 112 k-points, spin-polarised): 34 s on 16 vCPUs (AMD EPYC)."]}}